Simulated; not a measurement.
{"conductor": "Ru (hcp)", "boundary": "(11-23)[1-100] symmetric tilt boundary", "disorientation_deg": 87, "guest": "Ta", "series": ["The resistance that guests add to the (11-23)[1-100] symmetric tilt boundary of Ru (hcp)", "The resistance that Ta adds to conductors' grain boundaries"], "method": "Landauer transmission at zero bias between two semi-infinite perfect crystals, from plane-wave PAW DFT in our DFT code, in r²SCAN, PBEsol and LAK (the meta-GGA of Lebeda, Aschebrock and Kümmel), all on one structure. The junction's potential comes from a slab of 101 atoms, with about 15 Å or more of each crystal, k-points that span 38 Å or more, a Gaussian smearing of 0.1 eV and no search for lower electronic states. Each crystal's potential comes from a bulk run of its own. The plane waves fade out smoothly around 450 eV in r²SCAN, 360 eV in PBEsol and 570 eV in LAK. The conductance per area, G, is averaged over the electrons' energies at 300 K, with the atoms at rest, and is summed over 521 inequivalent k-points in r²SCAN, which the program refined. With G₁ and G₂ the perfect crystals' ballistic conductances, the specific resistance is 1/G − (1/G₁ + 1/G₂)/2, a formula that takes the arriving electrons' directions to be randomised. 1 fΩ m² is 10⁻¹⁵ Ω m². Those sizes and methods are of the cell with 3.63 guests per nm². The clean boundary has the same cutoffs, in its own repeat.", "structure_found_by": "The clean boundary is flat, ordered and at 0 K. 1,621 trials on interatomic potentials, ranked by the learned potential PET-MAD, proposed its forms. r²SCAN relaxed the best in a periodic bicrystal, whose boundaries are about 13 Å apart, and this is the lowest that ended soundly, or the simplest that ties with it. It was then set between two perfect crystals at r²SCAN's lattice, which were held at the offset of that bicrystal's grains, and r²SCAN relaxed the 19 Å between them again, in a slab with about 7 Å or more of each. At 1.21 guests per nm², a learned potential proposed the guest's sites, r²SCAN relaxed 7 of them, and the lowest sound one was taken. Each denser cell starts from that site in a smaller repeat, with no new search, so it needn't be the lowest form at its coverage, and whether it would form wasn't calculated. Every cell was relaxed as a bicrystal with guests at one of its two boundaries, whose grains could part and slide, and then between perfect crystals as the clean one was. The guests are an ordered array, and not a random one. The dilute guest had no moment over 0.1 μB, so no cell has spin.", "tests": "On 15 ordered grain boundaries in 11 conductors, 25 Å of each crystal in the slab changed the resistance by at most 0.5%. Relaxing a region about 10 Å thicker around each of those boundaries changed its resistance by at most 2%. As a second code, SIESTA with TBtrans repeated 200 of our smaller ordered boundaries in PBEsol, on the same structures and by the same formula. Of those, 95 had a guest, and 183 were drawn at random. It gave no result on 2 more. Our DFT code's whole resistance differed from SIESTA's by a median 1.3%, and by at most 20%. In seven null tests, in which the guest was the host's own atom in a shaken supercell, the resistance came within 1.5% of the clean boundary's, and our margin for a real change is twice that. Without the refined run, what the guests add in the main method moved by a median 0.2% of the clean boundary's resistance, and by at most 3%, in 51 cells of 19 cases. A null test at copper's coherent twin was then 3.6% off, so without that run the margin is 7% at a boundary that reflects under a tenth.", "lab_check": "We found no usable measurement of what a known amount of an impurity adds to a boundary's resistance. On elemental metals' clean boundaries this method missed its lab check, as in earlier studies, since real polycrystals resisted up to several times as much.", "the_dilute_site": {"about": "In r²SCAN, PBEsol and RPBE, on r²SCAN's structures, scaled to each method's lattice, at a fixed length and at 0 K. A negative energy favours the boundary over the guest's lowest site in the bulk. In 20 tests, twice the area moved such an energy by about 0.04 eV on average (3 to 6% of the mean size), and by 0.2 eV at most. The lab check above isn't of these energies.", "sort": "in place of Ru", "distance_from_the_boundary's_plane_A": 0.0, "segregation_energy_eV": {"r²SCAN": -0.85, "PBEsol": -0.92, "RPBE": -0.8}}, "by_coverage": [{"guests_per_nm2": 1.21, "guests'_spacing_along_their_rows_and_between_those_A": [9.2, 9.0], "doubts": ["Some of these results are doubtful; see the notes after them."], "results": {"r²SCAN": {"specific_resistance_fOhm_m2": 0.655, "conductance_per_fOhm_m2": 0.8136, "perfect_crystal's_ballistic_conductance_per_fOhm_m2": 1.74, "percent_of_channels_reflected": 53.3, "program's_estimate_of_the_k_sum's_error_in_the_conductance_percent": 0.9}, "PBEsol": {"specific_resistance_fOhm_m2": 0.655, "conductance_per_fOhm_m2": 0.8107, "perfect_crystal's_ballistic_conductance_per_fOhm_m2": 1.73, "percent_of_channels_reflected": 53.1, "program's_estimate_of_the_k_sum's_error_in_the_conductance_percent": 0.9}, "LAK": {"specific_resistance_fOhm_m2": 0.661, "conductance_per_fOhm_m2": 0.8113, "perfect_crystal's_ballistic_conductance_per_fOhm_m2": 1.75, "percent_of_channels_reflected": 53.6, "program's_estimate_of_the_k_sum's_error_in_the_conductance_percent": 0.7}}, "clean_boundary's_specific_resistance_fOhm_m2": {"r²SCAN": 0.649, "PBEsol": 0.648, "LAK": 0.657}, "added_resistance_fOhm_m2": {"r²SCAN": 0.006, "PBEsol": 0.007, "LAK": 0.004}, "added_as_percent_of_the_clean": {"r²SCAN": 1, "PBEsol": 1, "LAK": 1}, "agreement": "The change is within our margin of 3% in every method.", "in_r²SCAN": {"guest's_neighbours_within_1.25_times_its_shortest_bonds_A": {"Ru": [2.69, 2.69, 2.69, 2.69, 2.77, 2.77, 2.84, 2.84, 2.9, 2.9, 2.93, 2.93]}, "widening_over_the_clean_boundary_A": 0.03, "grains'_slide_from_the_start_A": 0.03, "largest_change_in_a_distance_under_3.5_A_from_the_start_A": 0.01, "guest's_Bader_charge_e": 1.41}, "notes_on_the_results": {"doubts": ["In r²SCAN and PBEsol and LAK this cell or the clean one lacks the second, refined self-consistent run, so their difference is less sure.", "In the transmission's longer slab r²SCAN leaves a force of 0.13 eV/Å on a relaxed atom."]}}, {"guests_per_nm2": 3.63, "guests'_spacing_along_their_rows_and_between_those_A": [4.7, 5.9], "doubts": ["Some of these results are doubtful; see the notes after them."], "results": {"r²SCAN": {"specific_resistance_fOhm_m2": 0.687, "conductance_per_fOhm_m2": 0.7924, "perfect_crystal's_ballistic_conductance_per_fOhm_m2": 1.74, "percent_of_channels_reflected": 54.5, "program's_estimate_of_the_k_sum's_error_in_the_conductance_percent": 0.8}, "PBEsol": {"specific_resistance_fOhm_m2": 0.685, "conductance_per_fOhm_m2": 0.7922, "perfect_crystal's_ballistic_conductance_per_fOhm_m2": 1.73, "percent_of_channels_reflected": 54.2, "program's_estimate_of_the_k_sum's_error_in_the_conductance_percent": 0.8}, "LAK": {"specific_resistance_fOhm_m2": 0.7, "conductance_per_fOhm_m2": 0.7856, "perfect_crystal's_ballistic_conductance_per_fOhm_m2": 1.75, "percent_of_channels_reflected": 55.0, "program's_estimate_of_the_k_sum's_error_in_the_conductance_percent": 0.7}}, "clean_boundary's_specific_resistance_fOhm_m2": {"r²SCAN": 0.649, "PBEsol": 0.648, "LAK": 0.657}, "added_resistance_fOhm_m2": {"r²SCAN": 0.038, "PBEsol": 0.037, "LAK": 0.043}, "added_as_percent_of_the_clean": {"r²SCAN": 6, "PBEsol": 6, "LAK": 7}, "agreement": "All 3 methods with a value have it raise the resistance, by 6% to 7%.", "in_r²SCAN": {"guest's_neighbours_within_1.25_times_its_shortest_bonds_A": {"Ru": [2.66, 2.66, 2.69, 2.69, 2.78, 2.78, 2.87, 2.87, 2.91, 2.91, 2.93, 2.93]}, "widening_over_the_clean_boundary_A": 0.08, "grains'_slide_from_the_start_A": 0.1, "largest_change_in_a_distance_under_3.5_A_from_the_start_A": 0.05, "guest's_Bader_charge_e": 1.4}, "notes_on_the_results": {"doubts": ["In r²SCAN and PBEsol and LAK this cell or the clean one lacks the second, refined self-consistent run, so their difference is less sure.", "In the transmission's longer slab r²SCAN leaves a force of 0.12 eV/Å on a relaxed atom."]}}], "the_boundary": {"about": "In r²SCAN, for the clean boundary in the periodic bicrystal. A bond joins atoms within 3.24 Å. An atom is disturbed if its neighbours lie, as a root mean square, over a tenth of the shortest bond from their places in either grain.", "lattice_constants_A": [2.704, 2.704, 4.262], "energy_J_m2": 1.886, "excess_volume_A3_per_A2": 0.29, "repeat's_area_A2": 27.6, "the_boundary's_plane_is": "no mirror or glide plane", "disturbed_atoms_per_nm2": 32.7, "net_bonds_missing_per_nm2": 7.3, "shortest_distances_A": {"bicrystal": {"Ru–Ru": 2.43}, "bulk": {"Ru–Ru": 2.64}}}, "structure_at_3.63_guests_per_nm2": {"guest's_place_among_the_atoms_between_counted_from_0": 19, "repeat_in_the_plane_A": [[4.6836, 0.0, 0.0], [-2.3418, 5.8839, 0.0]], "lower_crystal": {"fills_the_heights_below_A": 3.329, "vectors_A": [[4.6836, 0.0, 0.0], [2.3418, 5.8839, 0.0], [2.3418, 0.9321, 0.9794]], "atoms_A": [["Ru", 2.168, 1.544, 5.043], ["Ru", 3.729, 0.0, 6.512]]}, "atoms_between_A": [["Ru", -0.953, 3.084, 3.58], ["Ru", -0.173, 0.612, 4.067], ["Ru", 1.387, 4.024, 4.555], ["Ru", 2.168, 1.552, 5.037], ["Ru", -0.953, 4.959, 5.527], ["Ru", -0.174, 2.485, 6.022], ["Ru", 3.727, 0.005, 6.51], ["Ru", 2.172, 3.405, 7.011], ["Ru", 1.388, 0.932, 7.491], ["Ru", -0.176, 4.346, 7.982], ["Ru", 3.726, 1.872, 8.476], ["Ru", 2.171, 5.277, 8.936], ["Ru", 1.384, 2.792, 9.435], ["Ru", 2.167, 0.32, 9.957], ["Ru", -0.968, 3.756, 10.475], ["Ru", -0.16, 1.275, 10.935], ["Ru", 1.388, 4.648, 11.359], ["Ru", 2.236, 2.144, 11.833], ["Ru", -1.094, 5.656, 12.457], ["Ta", 0.056, 3.055, 13.063], ["Ru", 1.205, 5.66, 13.666], ["Ru", 2.559, 2.149, 14.292], ["Ru", -1.276, 4.651, 14.766], ["Ru", 0.272, 1.278, 15.191], ["Ru", 1.079, 3.76, 15.649], ["Ru", 2.628, 0.324, 16.167], ["Ru", 3.411, 2.796, 16.69], ["Ru", -2.06, 5.281, 17.188], ["Ru", 1.069, 1.876, 17.649], ["Ru", 0.287, 4.349, 18.143], ["Ru", 3.406, 0.936, 18.633], ["Ru", 2.623, 3.409, 19.114], ["Ru", 1.068, 0.009, 19.614], ["Ru", 0.285, 2.49, 20.103], ["Ru", 1.064, 4.964, 20.598], ["Ru", 2.627, 1.556, 21.088], ["Ru", -1.275, 4.029, 21.57], ["Ru", 0.284, 0.616, 22.058], ["Ru", 1.064, 3.089, 22.545]], "upper_crystal": {"fills_the_heights_above_A": 22.795, "vectors_A": [[-4.6836, 0.0, 0.0], [-2.3418, -5.8839, 0.0], [-2.3418, -0.9321, 0.9794]], "atoms_A": [["Ru", 2.627, -1.539, 18.143], ["Ru", 1.065, 0.005, 19.612]]}}, "run_times": ["r²SCAN relaxation between two leads, in our DFT code (67 atoms): 12 s on one H200.", "r²SCAN relaxation of a bicrystal and its third vector, in our DFT code, 2 runs (156 atoms): 115 to 279 s each on 32 vCPUs (Intel Xeon).", "r²SCAN relaxation between two leads, in our DFT code, 2 runs (67 to 201 atoms): 168 to 1,415 s each on 32 vCPUs (AMD EPYC 9755, Intel Xeon).", "r²SCAN transmission in our DFT code (303 atoms): 496 s on one H100.", "PBEsol transmission in our DFT code (303 atoms): 438 s on one H100.", "LAK transmission in our DFT code (303 atoms): 651 s on one H100.", "r²SCAN transmission in our DFT code, 2 runs (101 atoms): 678 to 854 s each on 32 vCPUs (AMD EPYC).", "PBEsol transmission in our DFT code, 2 runs (101 atoms): 845 to 894 s each on 32 vCPUs (AMD EPYC, Intel Xeon).", "LAK transmission in our DFT code, 2 runs (101 atoms): 980 to 2,092 s each on 32 vCPUs (AMD EPYC, Intel Xeon).", "r²SCAN relaxation of a bicrystal and its third vector, in our DFT code, 2 runs (52 atoms): 75 to 126 s each on 16 vCPUs (Intel Xeon 6975P-C)."]}